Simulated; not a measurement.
{"formula": "PdSiSe3", "space_group": "C2/m", "property": "Seebeck coefficient against doping and temperature", "of": {"carriers": "holes"}, "method": {"name": "Boltzmann equation at a constant relaxation time, on HSE06's bands with spin–orbit coupling, as our own script fitted them to its levels and r²SCAN's", "program": "The DFT code and BoltzTraP2 26.3.1", "known_error": "In our only tests with gaps over 1 eV in r²SCAN, on three oxides and TiCoSb, whose gaps reach 2.2 eV, it fell short of all 14 measured coefficients, typically by a third."}, "notes": ["BoltzTraP2 interpolated the bands from 420 k-points that symmetry leaves distinct, and misses further points near the edges by about 3 meV.", "Each mass is that of one parabolic band with as many holes and the same conductivity or Seebeck coefficient.", "The values without an axis are for grains of all orientations side by side. In so low a symmetry the axes are the conductivity's principal ones, which are found anew at each doping and temperature.", "While one sign of carrier conducts, the coefficient depends on how the relaxation time changes with energy, and not on its length. The second set of values has scattering in proportion to the density of states, which in doped crystals missed measurements by more, nearly always falling short, and sometimes had the wrong sign.", "Doping only moves the Fermi level in the static crystal's bands, which is crude at 10²¹ per cm³. Phonon drag and polarons are left out, and whether the crystal can be so doped or so heated isn't calculated.", "The remaining notes are on the crystal's structure and ground state.", "The gap in r²SCAN+rVV10 is typically 20 to 30% too narrow, by our tests."], "caution": "Some of these results are doubtful; see the notes after them.", "structure": {"cell": {"a": 14.609, "b": 3.579, "c": 9.484, "beta": 105.62}, "sites": [["Pd", "4i", 0.1099, 0, 0.4716], ["Si", "4i", 0.4145, 0, 0.1965], ["Se", "4i", 0.1286, 0, 0.9604], ["Se", "4i", 0.3211, 0, 0.3549], ["Se", "4i", 0.4241, 0, 0.7116]], "relaxed_in": "r²SCAN+rVV10", "starting_structure": "a calculated one, made by putting other elements into a structure from the Materials Project or the Crystallography Open Database and relaxing it with the learned potential PET-OMat"}, "values": {"net_doping_per_cm3": [1e+18, 1e+19, 1e+20, 1e+21], "seebeck_coefficient_microvolt_per_K": {"300 K": [584, 388, 216, 101], "600 K": [721, 524, 330, 156], "900 K": [779, 580, 383, 195]}, "seebeck_coefficient_with_scattering_by_density_of_states_microvolt_per_K": {"300 K": [484, 287, 106, 38], "600 K": [611, 414, 223, 87], "900 K": [690, 492, 298, 131]}, "seebeck_coefficient_by_axis_microvolt_per_K": {"best conducting": {"300 K": [554, 357, 180, 80], "600 K": [688, 491, 298, 134], "900 K": [749, 551, 354, 225]}, "second": {"300 K": [617, 422, 249, 122], "600 K": [765, 567, 370, 182], "900 K": [815, 616, 419, 169]}, "third": {"300 K": [642, 447, 271, 105], "600 K": [732, 534, 338, 154], "900 K": [776, 578, 380, 187]}}, "conductivity_over_relaxation_time_1e18_per_ohm_m_s": {"300 K": [0.022, 0.21, 2.0, 15], "600 K": [0.015, 0.15, 1.5, 13], "900 K": [0.013, 0.13, 1.2, 11]}, "conductivity_over_relaxation_time_by_axis_1e18_per_ohm_m_s": {"best conducting": {"300 K": [0.039, 0.38, 3.3, 18], "600 K": [0.021, 0.21, 2.0, 15], "900 K": [0.015, 0.15, 1.4, 13]}, "second": {"300 K": [0.014, 0.14, 1.4, 14], "600 K": [0.013, 0.13, 1.3, 13], "900 K": [0.013, 0.13, 1.3, 12]}, "third": {"300 K": [0.012, 0.12, 1.3, 12], "600 K": [0.012, 0.12, 1.2, 11], "900 K": [0.01, 0.1, 0.99, 9.0]}}, "undoped_seebeck_coefficient_microvolt_per_K": {"900 K": -639}, "undoped_seebeck_coefficient_with_scattering_by_density_of_states_microvolt_per_K": {"900 K": -951}, "undoped_seebeck_coefficient_by_axis_microvolt_per_K": {"best conducting": {"900 K": -818}, "second": {"900 K": -690}, "third": {"900 K": 248}}, "undoped_conductivity_over_relaxation_time_1e18_per_ohm_m_s": {"900 K": 0.00014}, "undoped_conductivity_over_relaxation_time_by_axis_1e18_per_ohm_m_s": {"best conducting": {"900 K": 0.00021}, "second": {"900 K": 0.00016}, "third": {"900 K": 5.2e-05}}, "undoped_carriers_of_each_sign_per_cm3": {"900 K": 2400000000000000.0}, "fermi_level_below_the_valence_band_top_eV": {"300 K": [-0.1, -0.04, 0.02, 0.12], "600 K": [-0.29, -0.17, -0.05, 0.1], "900 K": [-0.5, -0.33, -0.14, 0.05]}, "conductivity_mass_in_electron_masses": {"300 K": [1.3, 1.3, 1.4, 1.9], "600 K": [1.8, 1.8, 1.9, 2.2], "900 K": [2.2, 2.2, 2.3, 2.5]}, "seebeck_mass_in_electron_masses": {"300 K": [2.0, 2.0, 2.4, 3.6], "600 K": [2.9, 2.9, 3.0, 3.2], "900 K": [3.0, 3.0, 3.0, 3.1]}, "highest_power_factor_over_relaxation_time_1e10_W_per_m_K2_s": {"300 K": 15, "600 K": 31, "900 K": 43}, "doping_at_that_power_factor_per_cm3": {"300 K": 7e+20, "600 K": 9e+20, "900 K": 1e+21}, "seebeck_coefficient_at_that_power_factor_microvolt_per_K": {"300 K": 116, "600 K": 162, "900 K": 195}, "gap_of_these_bands_eV": 1.82}, "ground_state": {"method": "r²SCAN+rVV10", "program": "dft", "energy_above_hull_meV_per_atom": 0, "magnetic_order": "none"}, "notes_on_the_results": {"notes": ["The bands are r²SCAN's, corrected by a fit to HSE06's own levels at 63 k-points. Near the edges the fit misses a point that is left out of it by about 29 meV, on average.", "The bands have a gap of 1.82 eV, against a gap of 1.15 eV in r²SCAN with spin–orbit coupling.", "Within 0.3 eV of their top, the valence bands have maxima at the zone-boundary point k = (0, 0, 0.5) (one valley), at a point near k = (0.89, 0, −0.08) (2 valleys, 0.07 eV lower) and at a point near k = (0.24, 0, 0.21) (2 valleys, 0.14 eV lower). Here k is in the reciprocal axes of the conventional cell. Near the valence band's top the fit misses one of HSE06's own levels by 64 meV, so a valley there may be only the fit's, and the holes' masses and coefficients may be well off. Valleys with a barrier of under 15 meV between them count as one.", "The undoped values hang on the gap, and the coefficient above all on the assumption that electrons and holes have the same relaxation time. At 900 K they hold only for a perfect crystal, since a real one's defects can outnumber so few carriers. At 900 K the coefficient can be tens of μV/K off, since the sums count no state over 18 kT from the Fermi level. At 300 and 600 K the gap is too wide for the sums to give them.", "The highest power factor is sought among the dopings of 10¹⁷ to 10²¹ per cm³ that give the coefficient the carriers' own sign, and leave the Fermi level within 0.5 eV of the gap. At 900 K it is still rising at one of those limits."]}, "run_times": {"this_property": ["r²SCAN single point, 2 runs (10 atoms): 8 s (60 k-points) and 17 s (180 k-points) on 4 vCPUs.", "r²SCAN single point with band energies, 4 runs (10 atoms, 60 k-points): from 9 s (bands at 41 k-points) to 39 s (bands at 89 k-points) on 4 vCPUs, summing to 75 s.", "r²SCAN+SOC single point with band energies, 9 runs (10 atoms, 60 k-points): from 14 s (bands at 9 k-points) to 30 s (bands at 75 k-points) on 16 vCPUs, summing to 3.6 min.", "Gaussian-process model of a hybrid's correction to the bands, 5 runs: 1 to 3 s each on 4 vCPUs (AMD EPYC), summing to 11 s.", "HSE06+SOC single point with band energies, 5 runs (10 atoms, 25 k-points, light settings): from 61 s (bands at 9 k-points) to 2.1 min (bands at 12 k-points) on 16 vCPUs (AMD EPYC), summing to 8.0 min.", "BoltzTraP2, band interpolation and Boltzmann transport (10 atoms, 10 bands, 420 irreducible k-points): 6 s on 4 vCPUs (AMD EPYC).", "BoltzTraP2, band interpolation and search for valleys (10 atoms, 10 bands, 420 irreducible k-points): 4 s on 4 vCPUs (AMD EPYC).", "Together these used 3.2 vCPU-hours."]}}